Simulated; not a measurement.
{"property": "migration barrier of a dopant or an impurity", "host": "InGaZnO4", "host_structure": "ordered crystalline", "guest": "S", "defect": "interstitial S", "charge": 2, "unpaired_electrons": 0, "choice_of_charge": "A rough first look in r²SCAN tried the charges +2, 0 and −2. This one was taken as the lowest of those over part of the gap. It needn't be the stable one at a given Fermi level.", "definition": "The highest point of the lowest path that was found on which the guest can travel without end in at least one direction, counted from the defect's lowest form (a form is a relaxed local minimum), at a fixed charge and spin. As for diffusion in equilibrium, the path needn't pass through that form, though a guest that starts there has to get out of it first. The guest may take a host atom's site while that atom stays beside it (within 3.3 Å for the lowest form, unless the path has a lower one, and about 4.6 Å on the way, or 0.3 Å more in the larger cell). It leaves out the energy to form the defect, and any trapping at others.", "method": "Plane-wave PAW DFT in our DFT code, on the host's r²SCAN lattice, with the supercell fixed and all atoms free. Forms were relaxed from many starts and joined by climbing-image elastic bands, in r²SCAN at 420 eV, in 84 sites with one mean-value k-point. The search then went on from its low forms and hops in 252 sites with one mean-value k-point. In all it took 221 relaxations and 229 bands in r²SCAN. r²SCAN's barrier is from single points on the deciding structures, at 520 eV with 2×2×2 k-points. HSE06's adds to each of those the change from r²SCAN to HSE06 in the 84-site cell, where both relaxed the forms and the bands. HSE06 had no search of its own. The barrier has no spin polarisation. Single points at 420 eV, with the searches' k-points, then tested the lowest form and the highest saddle against r²SCAN's triplet and, if that lay under 2.5 eV above, against a start with opposite spins. Warnings about magnetism can come from those. A charged cell has a uniform background, and no correction, which would nearly cancel in a barrier. There is no zero-point, thermal, spin–orbit or added dispersion term.", "known_errors": "Against measured barriers of interstitials, r²SCAN missed 13 in covalent semiconductors, mostly silicon, by 0.11 eV on average (at worst 0.75 too low); 5 of H, Li and He in TiO₂, SnO₂ and In₂O₃ by 0.42 eV on average (at worst 1.15 too low); and 10 loosely measured ones, most in nitrides, by 0.43 eV on average (at worst 1.15 too low). HSE06 did about as well. None was of a halogen or in HfO₂, ZrO₂ or Al₂O₃, and a measured barrier can include trapping or be along a harder direction. The search can miss a lower form or path. A second one, with other random starts and twice the effort, moved 3 of 97 barriers by over 0.1 eV. VASP, on the same structures, came within 0.02 eV of 18 r²SCAN barriers of closed-shell defects in hosts with a gap, on average, and 0.11 at worst.", "migration_barrier_eV": {"r2SCAN": 1.34, "HSE06": 1.52}, "r2SCAN_barrier_is_for_travel": "along [0 1 0]", "directions": {"about": "These are r²SCAN's as relaxed, and those by extent count from form A. Directions and planes are in the conventional cell, and stand for their equivalents, which together may span more dimensions than one path does. All but the lowest had a lighter search, and so are upper bounds.", "r2SCAN_barriers_by_extent_of_travel_eV": {"along [0 1 0]": 1.35, "within the (0 0 1) plane": 1.63, "in all three dimensions": 2.49}}, "path": {"about": "Structures and energies here are r²SCAN's as relaxed, before the final single points, and energies count from form A. A letter stands for all of a form's copies by symmetry, and a hop may be taken either way. Up to five of the lowest forms are listed, with those on the path. Other atoms than those named may lie well off their sites.", "forms": {"A": {"r2SCAN_energy_eV": 0.0, "is": "S between the sites. Nearest to the guest are 2 O at 1.65 Å."}, "B": {"r2SCAN_energy_eV": 0.02, "is": "S between the sites. Nearest to the guest are 2 O at 1.63 to 1.65 Å."}, "C": {"r2SCAN_energy_eV": 0.06, "is": "S between the sites. Nearest to the guest are 2 O at 1.65 to 1.67 Å."}, "D": {"r2SCAN_energy_eV": 0.33, "is": "S between the sites. Nearest to the guest are 2 O at 1.64 to 1.65 Å."}, "E": {"r2SCAN_energy_eV": 0.38, "is": "S between the sites. Nearest to the guest are 2 O at 1.67 Å."}, "F": {"r2SCAN_energy_eV": 0.57, "is": "S between the sites. Nearest to the guest are 2 O at 1.58 to 1.61 Å."}, "G": {"r2SCAN_energy_eV": 0.62, "is": "S between the sites. Nearest to the guest are 2 O at 1.59 to 1.61 Å."}, "H": {"r2SCAN_energy_eV": 0.65, "is": "S between the sites. Nearest to the guest are 2 O at 1.60 to 1.61 Å."}}, "hops": [{"hop": 1, "between": ["G", "A"], "largest_moves": "S by 0.9 Å and O by 0.8 Å", "r2SCAN_energies_along_it_eV": [0.62, 0.73, 1.19, 0.58, 0.1, 0.0]}, {"hop": 2, "between": ["F", "G"], "largest_moves": "S by 1.2 Å", "r2SCAN_energies_along_it_eV": [0.57, 0.66, 1.28, 0.69, 0.62]}, {"hop": 3, "between": ["H", "F"], "largest_moves": "Zn by 1.3 Å and S by 0.9 Å", "r2SCAN_energies_along_it_eV": [0.65, 0.83, 1.35, 1.01, 0.64, 0.57], "is_the_highest": true}, {"hop": 4, "between": ["H", "H"], "largest_moves": "S by 1.2 Å", "r2SCAN_energies_along_it_eV": [0.65, 0.73, 1.19, 0.74, 0.65]}, {"hop": 5, "between": ["C", "A"], "largest_moves": "S by 0.6 Å", "r2SCAN_energies_along_it_eV": [0.06, 0.08, 0.13, 0.05, 0.0]}, {"hop": 6, "between": ["B", "C"], "largest_moves": "S by 1.9 Å", "r2SCAN_energies_along_it_eV": [0.02, 0.08, 0.07, 1.17, 0.07, 0.07, 0.06]}, {"hop": 7, "between": ["B", "B"], "largest_moves": "S by 0.6 Å", "r2SCAN_energies_along_it_eV": [0.02, 0.06, 0.13, 0.06, 0.02]}], "a_sequence_of_hops_that_repeats": [1, 2, 3, 4, 3, 2, 1, 5, 6, 7, 6, 5], "at_the_highest_saddle": "Nearest to the guest are 1 O at 1.62 Å and 2 O at 1.87 to 1.91 Å."}, "r2SCAN_as_relaxed_by_sites_in_the_supercell_eV": {"84": 1.51, "252": 1.35, "84, for the larger cell's form and saddle": 1.56}, "structures": {"about": "The cells are the host's r²SCAN ones. The atoms are those within 4.5 Å of the guest, in Å from it, as r²SCAN relaxed them. The saddle needn't lie beside the lowest form.", "space_group": "P2/m (10)", "conventional_cell_ang": [[5.758, 0.0, 0.0], [0.0, 3.296, 0.0], [-2.003, 0.0, 8.598]], "supercell_ang": [[7.76, 9.887, -8.598], [7.76, -9.887, -8.598], [-9.513, 9.887, -8.598]], "lowest_form": ["S 0.00 0.00 0.00", "O 0.20 -0.81 1.43", "O 1.40 0.88 -0.11", "O -2.03 -1.01 -0.17", "In 0.34 -1.18 -2.11", "O -0.72 0.75 -2.39", "Zn 1.42 0.98 1.97", "Ga -1.90 -0.96 1.72", "In 0.21 2.47 -1.50", "O -1.70 2.42 -0.30", "O 1.25 -2.65 -0.53", "In -2.66 0.71 -1.39", "O 0.15 2.42 2.03", "Zn 1.23 -2.66 1.43", "Ga -1.69 2.37 1.64", "O -2.64 0.76 1.91", "In 3.23 0.71 -1.40", "O 2.38 -0.92 -2.54", "O -0.86 -2.80 -2.49", "O 3.30 0.73 1.92", "In -2.69 -2.64 -1.38", "O 2.16 2.29 -2.49", "O -1.56 -0.93 3.69", "O 1.08 0.68 3.92", "O 1.21 4.01 -0.41", "O 4.11 -0.94 -0.26", "O -2.66 -2.65 1.96", "In 3.19 -2.63 -1.39", "Ga 0.19 -0.93 4.32", "O 0.37 -1.00 -4.34", "O 3.16 -2.59 1.84", "O -3.58 -0.95 -2.53"], "highest_saddle": ["S 0.00 0.00 0.00", "O 0.31 0.59 1.47", "O 1.58 -0.92 -0.40", "O -1.69 0.77 -0.44", "Zn 1.03 1.40 -1.23", "Zn 0.47 -2.62 -0.37", "Ga -2.48 -0.97 -0.40", "O -2.43 -0.92 1.54", "O -1.51 -2.58 -0.66", "O 0.47 -2.57 1.63", "O 0.70 0.84 -2.97", "O 1.72 2.68 -0.18", "In 1.49 -0.99 2.68", "In -1.54 0.75 2.76", "Ga -2.44 2.48 -0.36", "Zn -1.43 0.76 -3.16", "Ga 3.44 -0.85 -0.36", "O -2.37 -0.85 -2.59", "Ga 1.54 -0.90 -3.21", "O 0.63 -2.44 -2.69", "O -2.40 2.44 1.56", "In 1.50 2.49 2.45", "O -0.47 -0.89 3.71", "O 3.44 -0.87 1.56", "In -1.45 -2.57 2.62", "Zn -1.37 -2.52 -3.02", "Zn 0.48 4.20 -0.32", "O -2.35 2.38 -2.61", "O 3.27 -0.84 -2.58", "O 2.32 0.79 3.51", "Ga 3.55 2.49 -0.30", "O -1.46 4.06 -0.65", "O -0.41 2.36 3.65", "O 4.30 0.80 -0.67", "O -4.28 -0.91 -0.78", "O 0.41 4.14 1.65"]}, "warnings_in_any_run_including_those_set_aside": {"cutoff_below_recommended": "The cutoff of 420 eV is below the recommended 500 eV.", "changed_spin": "The magnetic moment of an atom or the cell changed by 0.1 Bohr magnetons between two SCF runs.", "neb_end_point": "The last end point is at least 0.126 eV higher than another geometry on the same side of the energy maximum, so the barrier from this end point is underestimated.", "barrier_in_doubt": "The path is highest at an end point, so it has no barrier, to the accuracy of force_tolerance.", "lost_moment": "An atom or the cell lost its initial magnetic moment."}, "run_times": ["a first look at one charge, with several r²SCAN relaxations side by side, in our DFT code (85 atoms): 422 s on 16 vCPUs (AMD EPYC).", "a stretch of the search, which is many r²SCAN relaxations and elastic bands, in our DFT code, 8 runs (85 to 253 atoms): 1,958 to 8,202 s each on 16 vCPUs (AMD EPYC).", "r²SCAN single point, in our DFT code, 2 runs (85 atoms): 20 to 21 s each on 16 vCPUs (AMD EPYC).", "r²SCAN single point, at the higher cutoff and on the finer mesh, in our DFT code, 9 runs (253 atoms): 302 to 382 s each on 16 vCPUs (AMD EPYC).", "relaxations in r²SCAN and then in HSE06, in our DFT code, 3 runs (85 atoms): 86 to 96 s each on 16 vCPUs (AMD EPYC).", "elastic bands in r²SCAN and then in HSE06, with their ends' relaxations, in our DFT code, 6 runs (85 atoms): 326 to 728 s each on 16 vCPUs (AMD EPYC).", "HSE06 single point, in our DFT code (85 atoms): 68 s on 16 vCPUs (AMD EPYC).", "r²SCAN single points that test a closed shell against spin-polarised states, in our DFT code (253 atoms): 666 s on 16 vCPUs (AMD EPYC).", "r²SCAN and HSE06 single points that test a closed shell against spin-polarised states, in our DFT code, 2 runs (85 atoms): 202 to 401 s each on 16 vCPUs (AMD EPYC)."]}